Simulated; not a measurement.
{"formula": "FrMgAuS2", "space_group": "Cmme", "property": "spin–orbit splittings at the band edges", "method": {"name": "r²SCAN with spin–orbit coupling", "program": "dft", "known_error": "In our tests on 11 semiconductors with no atom heavier than tellurium, r²SCAN's split-off energies were typically 5% under the measured ones (in Carrier and Wei, arXiv:cond-mat/0403409), while its gaps are usually too narrow, and its spin splittings have had only one test against measurement (Sakano et al., arXiv:1205.3005)."}, "notes": ["The bands, and so the gap, were made self-consistent with spin–orbit coupling, with no atom moved.", "The crystal has an inversion, which with time reversal keeps every level twofold, so no band's spins are split.", "Coordinates of k are in the reciprocal axes of the conventional cell.", "The remaining notes are on the crystal's structure and ground state.", "Nearly all the compounds of Fr from which the hull is built are copies of like elements' compounds, so a missing competing phase is likelier than usual.", "The gap in r²SCAN+rVV10 is typically 20 to 30% too narrow, by our tests.", "With spin–orbit coupling a gap in r²SCAN+rVV10 is usually too narrow, so it needn't be nearer the real one than the gap without."], "values": {"r²SCAN_gap_without_the_coupling_eV": 2.45, "r²SCAN_gap_with_the_coupling_eV": 2.25, "valence_top_at": "zone-boundary point k = (0, 1, 0)", "conduction_bottom_at": "zone-boundary point k = (0, 1, 0)", "valence_spin_splitting_meV": 0, "valence_spin_splitting_coefficient_α_eV_Å": 0, "conduction_spin_splitting_meV": 0, "conduction_spin_splitting_coefficient_α_eV_Å": 0}, "structure": {"cell": {"a": 6.351, "b": 14.145, "c": 6.057}, "sites": [["Fr", "4g", 0, 0.25, 0.2786], ["Mg", "4a", 0.25, 0, 0], ["Au", "4d", 0, 0, 0.5], ["S", "8m", 0, 0.1032, 0.7999]], "relaxed_in": "r²SCAN+rVV10", "starting_structure": "a guess, made by putting other elements into a structure that a learned potential had relaxed, and scaling its cell"}, "ground_state": {"method": "r²SCAN+rVV10", "program": "dft", "energy_above_hull_meV_per_atom": 0, "magnetic_order": "none"}, "notes_on_the_results": {"notes": ["Without the coupling, neither edge is a threefold level that lies clear of the other bands, so no split-off energy is given."]}, "run_times": {"this_property": ["r²SCAN single point, 2 runs (10 atoms): 14 s (36 k-points) and 43 s (144 k-points) on 4 vCPUs (Intel Xeon).", "r²SCAN single point with band energies, 2 runs (10 atoms, 36 k-points): 16 s (bands at 4 k-points) and 41 s (bands at 63 k-points) on 4 vCPUs (Intel Xeon).", "r²SCAN+SOC single point with band energies (10 atoms, 36 k-points, with a search for the band edges over many further k-points): 78 s on 16 vCPUs (AMD EPYC).", "Together these used 28 vCPU-minutes."]}}